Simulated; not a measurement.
{"formula": "Ca2InRhO6", "space_group": "P2_1/c", "property": "band gap", "method": {"name": "HSE06, without phonons or spin–orbit coupling", "program": "dft", "known_error": "In our one test on a magnet of a 4d or 5d metal HSE06's gap was about 2 eV wider than the measured one, and in 44 magnetic insulators of 3d metals it missed by 0.7 eV on average."}, "notes": ["Whether the gap is direct is judged in the zone of the magnetic cell, which is twice as large as the crystal's primitive cell and folds its bands.", "HSE06 with spin–orbit coupling isn't set up here for magnets.", "Spin–orbit coupling, which is left out, may change this gap.", "The remaining notes are on the crystal's structure and ground state.", "r²SCAN can choose the wrong magnetic order, or give one to a crystal that really has none."], "caution": "Some of these results are doubtful; see the notes after them.", "structure": {"cell": {"a": 5.442, "b": 5.697, "c": 9.481, "beta": 124.3}, "sites": [["Ca", "4e", 0.2639, 0.0602, 0.7498], ["In", "2a", 0, 0, 0], ["Rh", "2d", 0.5, 0, 0.5], ["O", "4e", 0.1531, 0.045, 0.2602], ["O", "4e", 0.2625, 0.6842, 0.0491], ["O", "4e", 0.3771, 0.2102, 0.0616]], "relaxed_in": "r²SCAN", "starting_structure": "a calculated one from the Alexandria database"}, "values": {"band_gap_eV": 1.38, "gap_type": "indirect, but nearly direct", "least_direct_gap_eV": 1.41, "band_gap_with_spin_orbit_eV": null}, "ground_state": {"method": "r²SCAN", "program": "dft", "energy_above_hull_meV_per_atom": 45, "band_gap_eV": 0.12, "magnetic_order": "antiferromagnetic"}, "notes_on_the_results": {"notes": ["HSE06 can hold up moments and open a false gap in a compound of a 4d or 5d metal that is really a metal, as many ruthenates and molybdates are.", "The remaining notes are on the crystal's structure and ground state.", "The ground state leaves out spin–orbit coupling, which is strong on Rh, and can change or remove the moments, and with them the order and any gap."]}, "run_times": {"this_property": ["HSE06 single point with band energies (40 atoms, 16 k-points, bands at 2 k-points, spin-polarised): 66 s on 32 vCPUs (AMD EPYC)."]}}